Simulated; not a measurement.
{"formula": "SiC", "space_group": "P6_3mc", "property": "a dopant's or impurity's charge states, levels and formation energy", "of": {"defect": "N on C's site", "site": ["C", "2b", "1/3", "2/3", 0.4381]}, "series": ["Guests on C's site in SiC (P6_3mc)", "N on C's site in different crystals"], "results": {"r²SCAN": {"method": {"name": "r²SCAN supercell at one k-point, searched from several starting structures in PBEsol, corrected for its size, and set against HSE06's band edges, with the energies of the states that are stable or nearly so from a larger supercell of 184 atoms", "program": "VASP 6.6.1 for the supercells and the alignment of the band edges, and our DFT code for the host's permittivities, gap in HSE06 and competing phases, with our own scripts for the search, the relaxations and the size correction", "known_error": "As it's run here, 16 levels of single donors were 0.12 eV from measured ones on average, or 39% of their mean depth. It gave no value for 4 more, which may be the harder ones. The tests of the method as it's run here weren't blind: the calculation, and our rules for which values count, were refined after results on those cases had been seen, though nothing was fitted to them. With earlier builds and no larger supercell, a blind test missed our pass mark on 20 donors, whose depths were 0.15 eV from measured ones on average (75% of the mean depth). Formation energies were checked only for 8 interstitial 3d metals in Si, and were 0.43 eV (16%) from measured ones on average, and mostly too low.", "formation_energies": "They are VASP's, all raised by 0.08 eV, which is our DFT code's difference from it on single points at a charge of +1, each with its own elements. That is because VASP's PAW files here are lighter."}, "values": {"host_band_gap_in_HSE06_eV": 3.14, "stable_charges": [1, 0], "transition_levels": [{"charges": "+1/0", "rests_on": "a hydrogen-like model with r²SCAN's band mass", "above_valence_band_eV": 3.09, "below_conduction_band_eV": 0.05, "kind": "shallow donor"}], "formation_energy_with_fermi_level_at_valence_band_top_eV": {"+1": -1.2, "0": 1.89, "-1": 5.55}, "formation_energy_with_fermi_level_in_mid_gap_eV": 0.37, "growth_for_these_energies": {"favours_the_defect": "most", "chemical_potentials_from_elements_at_0_K_eV": {"N": -2.23, "C": -0.59}, "in_equilibrium_with": ["elemental Si", "solid Si₃N₄ from the Materials Project"]}}, "bader_charges": {"method": "Bader's partition of r²SCAN's density in our DFT code, on VASP's structures and spins, in units of e. They are usually much smaller than formal charges.", "by_the_cell's_charge": {"+1": {"guest": -2.38, "atom_that_it_replaces": -2.89, "nearest_neighbours": [{"element": "Si", "count": 4, "mean_charge": 2.93, "in_the_perfect_crystal": 2.9}]}}}, "second_code": {"method": "Our DFT code repeated the stable states in r²SCAN as single points on VASP's structures and spins, with its own PAW files and its own energies of the elements. It then searched each for a lower electronic state, with the spin free and the atoms held. The structures, the band edges, any change in a larger supercell and any hydrogen-like estimate are taken from the first calculation, so those aren't checked.", "formation_energy_from_the_elements_in_mid_gap": {"VASP_eV": -1.35, "dft_eV": -1.28, "difference_as_percent": 5.7}, "search_by_charge": {"+1": "It found no state more than 0.05 eV lower."}}}, "HSE06": {"method": {"name": "HSE06 supercell at one k-point, with the atoms relaxed from where r²SCAN left them after a search in PBEsol, and corrected for its size, with r²SCAN's changes of energy in a larger supercell of 184 atoms", "program": "Our DFT code, after the semilocal runs in VASP 6.6.1, with our own scripts for the search, the relaxations and the size correction", "known_error": "As it's run here, 19 levels of single donors were 0.10 eV from measured ones on average, or 32% of their mean depth. It gave no value for 1 more, which may be the harder ones. The tests of the method as it's run here weren't blind: the calculation, and our rules for which values count, were refined after results on those cases had been seen, though nothing was fitted to them. With an earlier build of VASP, no larger supercell and the atoms held, a blind test missed our pass mark on 20 donors, whose depths were 0.13 eV from measured ones on average (59% of the mean depth)."}, "values": {"host_band_gap_eV": 3.14, "stable_charges": [1, 0], "transition_levels": [{"charges": "+1/0", "rests_on": "a hydrogen-like model with r²SCAN's band mass", "above_valence_band_eV": 3.09, "below_conduction_band_eV": 0.05, "kind": "shallow donor"}]}}, "DD-RSH-CAM": {"method": {"name": "DD-RSH-CAM supercell at one k-point, with the atoms relaxed from where r²SCAN left them after a search in PBEsol, and corrected for its size, with r²SCAN's changes of energy in a larger supercell of 184 atoms", "program": "Our DFT code, after the semilocal runs in VASP 6.6.1, with our own scripts for the search, the relaxations and the size correction", "known_error": "As it's run here, 20 levels of single donors were 0.15 eV from measured ones on average, or 50% of their mean depth, and mostly too deep. The tests of the method as it's run here weren't blind: the calculation, and our rules for which values count, were refined after results on those cases had been seen, though nothing was fitted to them. With an earlier build of VASP, no larger supercell and the atoms held, a blind test missed our pass mark on 17 donors, whose depths were 0.19 eV from measured ones on average (79% of the mean depth)."}, "values": {"host_band_gap_eV": 3.34, "stable_charges": [1, 0], "transition_levels": [{"charges": "+1/0", "rests_on": "a hydrogen-like model with r²SCAN's band mass", "above_valence_band_eV": 3.29, "below_conduction_band_eV": 0.05, "kind": "shallow donor"}]}}}, "agreement": "The functionals r²SCAN, HSE06 and DD-RSH-CAM agree that this defect can turn positive (a donor level), and that it is stable at a charge of +1 and 0. A level counts here however deep it is, and needn't dope the crystal. The one level that can be compared is (+1/0): r²SCAN, HSE06 and DD-RSH-CAM make it shallow by the same hydrogen-like model, and differ by 1% of the gap. These results aren't independent: the hybrids start from r²SCAN's structures and spins, or from each other's, and try no other charge, and r²SCAN takes HSE06's band edges.", "formation_energy_from_the_elements_in_mid_gap": {"about": "The guest comes from its element at 0 K, and any atom that it replaces returns to its own, so no compound limits their chemical potentials. The Fermi level is in the middle of HSE06's gap, and each method has its own lowest charge there. The elements have r²SCAN's structures and magnetic orders in each method, but for weak moments and moves worth under 0.05 eV, and any change that r²SCAN found in a larger supercell is added in each. Unless it's noted otherwise, the r²SCAN and rev-vdW-DF2 values are VASP's, shifted by our DFT code's difference from it on single points in r²SCAN. The HSE06 value comes from the same code and supercells as its levels, with no dispersion forces. The rev-vdW-DF2 value comes from single points in VASP on r²SCAN's structures and spins, at each charge within 0.5 eV of the lowest in r²SCAN. HSE06's and rev-vdW-DF2's formation energies haven't been checked against measurements.", "r²SCAN": {"program": "VASP, shifted towards our DFT code", "charge": 1, "energy_eV": -1.28}, "HSE06": {"program": "our DFT code", "charge": 1, "energy_eV": -1.1, "by_charge_with_fermi_level_at_valence_band_top_eV": {"+1": -2.67}}, "rev-vdW-DF2": {"program": "VASP, shifted towards our DFT code", "charge": 1, "energy_eV": -1.26}, "agreement": {"on_the_sign": "they agree", "spread_eV": 0.18, "spread_as_percent_of_the_mean_size": 15}}, "explaining_quantities": {"about": "These are for the first supercell, and the charges that came out stable, except those whose energy is only an estimate. Each functional relaxes from the last one's structure, and stops once it's predicted to gain under 8 meV more (16 in r²SCAN, after its first step), so distances may be a few hundredths of an Å off its own minimum, or still the last one's. One k-point can split bonds that should be equal, by as much as 6% for a soft centre in a narrow gap, and so a splitting of that size doesn't show a real distortion. A guest's move off its site may be false too. Orbitals are Kohn–Sham ones at the supercell's one k-point, which misses the band edges, and count from that functional's own valence-band top with no correction for the cell's charge, so they aren't transition levels. The nearest atoms needn't all be bonded.", "host_band_edges_on_r²SCAN's_structure_with_the_mean_potentials_aligned": {"r²SCAN": {"valence_band_top_eV": 0.0, "conduction_band_bottom_eV": 2.61}, "HSE06": {"valence_band_top_eV": -0.48, "conduction_band_bottom_eV": 2.66}}, "host_static_permittivity_in_r²SCAN_principal_values": [9.8, 9.8, 10.4], "r²SCAN": {"moments_and_shares": "within VASP's atomic spheres", "nearest_atoms_of_the_replaced_atom_Å": {"Si": [1.88, 1.88, 1.88, 1.89]}, "by_charge": {"+1": {"no_atom_moved_in_this_functional": true, "nearest_atoms_Å": {"Si": [1.91, 1.91, 1.91, 1.91]}, "guest_off_its_site_Å": 0.0, "largest_move_of_a_host_atom_Å": 0.02, "the_cell's_moment_μB": 0, "highest_filled_orbital": {"eV": -0.21, "percent_on_the_guest": 1}, "lowest_empty_orbital": {"eV": 2.87, "percent_on_the_guest": 3}}}}, "HSE06": {"moments_and_shares": "Hirshfeld's and Voronoi's, in our DFT code", "nearest_atoms_of_the_replaced_atom_Å": {"Si": [1.88, 1.88, 1.88, 1.89]}, "by_charge": {"+1": {"no_atom_moved_in_this_functional": true, "nearest_atoms_Å": {"Si": [1.91, 1.91, 1.91, 1.91]}, "guest_off_its_site_Å": 0.0, "largest_move_of_a_host_atom_Å": 0.02, "the_cell's_moment_μB": 0, "highest_filled_orbital": {"eV": -0.22, "percent_on_the_guest": 0}, "lowest_empty_orbital": {"eV": 3.41, "percent_on_the_guest": 2}}}}, "DD-RSH-CAM": {"moments_and_shares": "Hirshfeld's and Voronoi's, in our DFT code", "nearest_atoms_of_the_replaced_atom_Å": {"Si": [1.88, 1.88, 1.88, 1.89]}, "by_charge": {"+1": {"no_atom_moved_in_this_functional": true, "nearest_atoms_Å": {"Si": [1.91, 1.91, 1.91, 1.91]}, "guest_off_its_site_Å": 0.0, "largest_move_of_a_host_atom_Å": 0.02, "the_cell's_moment_μB": 0, "highest_filled_orbital": {"eV": -0.22, "percent_on_the_guest": 0}, "lowest_empty_orbital": {"eV": 3.62, "percent_on_the_guest": 2}}}}}, "structure": {"host": {"relaxed_in": "r²SCAN", "relaxed_by": "our DFT code", "cell": {"a": 3.078, "c": 10.077}, "sites": [["Si", "2a", 0, 0, 0], ["Si", "2b", "1/3", "2/3", 0.2501], ["C", "2a", 0, 0, 0.1874], ["C", "2b", "1/3", "2/3", 0.4381]], "starting_structure": "a calculated one from the Alexandria database"}, "defect_in_r²SCAN": {"supercell_vectors_Å": [[0.0, 0.0, 10.077], [9.233, 5.331, 0.0], [0.0, 10.662, 0.0]], "the_16_nearest_atoms_from_the_guest_by_charge_Å": {"+1": [["Si", -1.56, 0.9, 0.63], ["Si", 0.0, -1.8, 0.63], ["Si", 1.56, 0.9, 0.63], ["Si", 0.0, 0.0, -1.91], ["C", -1.52, 0.88, 2.5], ["C", 1.53, 0.88, 2.5], ["C", -1.52, 2.65, 0.0], ["C", 0.0, -1.76, 2.5], ["C", 1.53, 2.65, 0.0], ["C", -3.06, -0.01, 0.0], ["C", 3.06, -0.01, 0.0], ["C", 1.53, -2.65, 0.0], ["C", -1.54, -2.65, 0.0], ["C", 0.0, -1.77, -2.5], ["C", 1.53, 0.88, -2.5], ["C", -1.53, 0.88, -2.5]]}}}, "notes": {"on all the methods": ["Charges from +1 to −1 were calculated, in a supercell of 96 atoms whose images lie 10.1 Å apart. There, at one mean-value k-point, away from Γ, VASP relaxed 29 defect structures with PBEsol, and then, with r²SCAN, the best at each charge that the defect held. A relaxation stops, often at its first step in the second functional, once it is predicted to gain under 4 meV more in the first or 8 meV in the second (16 after its first step), and that gain is counted. One that runs out of steps may have up to 50 meV left. The size correction (after Kumagai and Oba) uses a static permittivity of 9.8 to 10.4 by axis. Of the structures in PBEsol, 4 began from random distortions on the reported site, at a charge of +1. Where PBEsol left other forms near the best there, the lowest few were relaxed in r²SCAN too. Last, two in PBEsol began from the best structure of a nearby charge. That stage found no clearly lower state that is counted. Each of two sites of C had its own search through the charges. The numbers here are for the site C2, on which the defect costs least in r²SCAN, to within 0.05 eV, at a charge of +1.", "At a charge of +1, it has 4 Si at 1.91 Å, where C had 4 Si at 1.89 Å.", "The levels on the other site are only for information, and are from r²SCAN's energies in the first supercell, counted from HSE06's valence-band top. On C1 it costs 0.06 eV more in mid-gap, and has (+1/0) shallow, about 0.048 eV from the conduction-band bottom by a hydrogen-like model.", "Only the nearest neighbours are listed, so longer bonds may be left out.", "An element's sites are numbered in the order in which the structure lists them.", "Every value leaves out spin–orbit coupling, which in r²SCAN hardly changes the host's gap.", "The host was relaxed with its symmetry kept. On a coarser k-mesh that both codes took, VASP's gap with the supercell's PAW files differs from our DFT code's in HSE06 by +0.004 eV (+0.1%), and in DD-RSH-CAM by +0.027 eV (+0.8%).", "DD-RSH-CAM's share of exact exchange comes from the electronic permittivity in r²SCAN, and wasn't made self-consistent. Fitted to the screening in the random-phase approximation on r²SCAN's bands, its inverse range is 1.45 Å⁻¹.", "The search can still miss a lower structure. In 91 settled defects of a random sample, twelve further random starting structures at each charge that they held lowered the least energy at some Fermi level by over 0.1 eV in 11, in r²SCAN's first supercell. The median of those falls was 0.4 eV (17% of the gap), and the largest 1.9 eV. Counting unstable charges too, 27 of 424 states fell by over 0.1 eV. This record's values include no such further random structures.", "To scale any error here, 0.1 eV is 3.2% of this crystal's gap in HSE06. The tests and other runs of ours that the methods' notes cite mostly used earlier builds of the programs."], "on r²SCAN": ["Aligned by the mean electrostatic potential, HSE06's valence-band top lies 0.48 eV below r²SCAN's, and its conduction-band bottom 0.05 eV above r²SCAN's, whose gap is 2.61 eV with the supercell's settings. Unless it is said below, a deep level stays put while those edges move, so its depth changes by that edge's shift.", "With r²SCAN, VASP also relaxed the states that are stable or nearly so in a larger supercell, of 184 atoms whose images lie 13.0 Å apart, and corrected them likewise. That changed their energies by −0.02 eV at +1. The results include those changes, while the structures are the first cell's. Any other charge takes the change of the nearest one that was repeated. Counting from the valence-band top, the first cell alone gave (+1/0) shallow, about 0.048 eV from the conduction-band bottom by a hydrogen-like model.", "The level (+1/0) is shallow: no deeper state of its electron was found by a search that began in PBEsol, and a hydrogen-like model with a calculated band mass of 0.35 free-electron masses binds it by roughly 0.048 eV. No negative state was found to be stable in the gap (though the crossing (+1/−1) lies only 0.24 eV inside the conduction band).", "At a charge of −1 it or the atoms near it can rearrange, but the best such structure that was found misses being stable by 0.52 eV where it comes nearest: it has 3 Si at 1.81 Å, where C had 4 Si at 1.89 Å (of which 1 Si is now 2.69 Å away).", "N₂ is taken as no richer than at 1000 K and 1 bar, and all else is at 0 K. With the Fermi level less than 1.20 eV above the valence-band top its energy is below zero, so it would form until it had pushed the Fermi level back.", "HSE06 often makes so wide a gap too narrow, by a few tenths of an eV or, in the widest, by over 2 eV, so levels may lie further from one edge or both than is given, and one just inside the true gap may be missed. The edges' error also passes into the formation energies of charged states, and of those with a shallow or localised carrier.", "The chemical potentials rest on energies at 0 K in r²SCAN, by our DFT code, of the elements, the host and any competing phases, each relaxed within its symmetry and searched for lower magnetic states in small cells. Those phases were picked from lists of known and predicted crystals by earlier calculations and learned potentials' estimates, so one may have been missed. Unmeasured cells that seem to be only the host with a little of the guest weren't counted."], "on HSE06": ["Our DFT code then relaxed the perfect cell and three of the defect's structures in HSE06, on the same lattice. The perfect cell's atoms hardly moved. The valence-band top and the gap of 3.14 eV are HSE06's by our DFT code for the crystal's own cell, whose atoms were relaxed likewise, but on a k-mesh and with its symmetry kept. That hardly changed the gap.", "At each structure's end our DFT code searched for a lower electronic state, with the net spin free. The atoms were held in that search, so it can miss a state that is lower only once they have moved. For the states that count it found none more than 0.03 eV lower.", "With r²SCAN, VASP also relaxed the states that are stable or nearly so in a larger supercell, of 184 atoms whose images lie 13.0 Å apart, and corrected them likewise. That changed their energies by −0.02 eV at +1. HSE06 wasn't run in that cell, and its energies at those charges are given the same changes. Any other charge takes the change of the nearest one that was repeated.", "As the Fermi level rises through the gap, the defect's charge goes from +1 to 0. (+1/0) is shallow: no deeper state of its electron was found, and a hydrogen-like model with a calculated band mass of 0.35 free-electron masses binds it by roughly 0.048 eV. No negative state was found to be stable in the gap (though the crossing (+1/−1) lies only 0.20 eV inside the conduction band).", "Counting from the valence-band top, the study from r²SCAN's energies, in the same gap, has (+1/0) shallow, about 0.048 eV from the conduction-band bottom by a hydrogen-like model.", "At a charge of −1 it can rearrange, but the best such structure that was found misses being stable by 0.45 eV where it comes nearest: it has 3 Si at 1.80 Å, where C had 4 Si at 1.89 Å (of which 1 Si is now 2.68 Å away).", "In HSE06 some of the charge is in a band at a charge of 0, so that state is left out.", "The defect's own relaxation in HSE06 gained 0.00 eV at +1 and 0.02 eV at −1.", "These further numbers aren't settled. A state at a charge of 0 isn't counted, since some of the charge is in a band. If it is counted, then by HSE06's own states, at +1, 0 and −1, (+1/0) lies 0.03 eV below the conduction-band bottom. The energy of so spread an electron depends on the cell. At its one k-point, the perfect crystal's lowest empty level lies 0.40 eV above the conduction-band bottom, and the electron gains up to 0.13 eV by exchange with itself.", "A shallow level's depth isn't the hybrid's own, since the model takes the mass and permittivity that the study in r²SCAN used. HSE06 often makes so wide a gap too narrow, by a few tenths of an eV or, in the widest, by over 2 eV, so levels may lie further from one edge or both than is given, and one just inside the true gap may be missed."], "on DD-RSH-CAM": ["Our DFT code then relaxed the perfect cell and three of the defect's structures in DD-RSH-CAM, on the same lattice. The perfect cell's atoms hardly moved. The valence-band top and the gap of 3.34 eV are DD-RSH-CAM's by our DFT code for the crystal's own cell, whose atoms were relaxed likewise, but on a k-mesh and with its symmetry kept. That hardly changed the gap. DD-RSH-CAM's share of exact exchange falls from 100% at short range to 15% at long range, which is the inverse of the crystal's electronic permittivity, and is half way between at 0.3 Å.", "At each structure's end our DFT code searched for a lower electronic state, with the net spin free. The atoms were held in that search, so it can miss a state that is lower only once they have moved. For the states that count it found none more than 0.03 eV lower.", "With r²SCAN, VASP also relaxed the states that are stable or nearly so in a larger supercell, of 184 atoms whose images lie 13.0 Å apart, and corrected them likewise. That changed their energies by −0.02 eV at +1. DD-RSH-CAM wasn't run in that cell, and its energies at those charges are given the same changes. Any other charge takes the change of the nearest one that was repeated.", "As the Fermi level rises through the gap, the defect's charge goes from +1 to 0. (+1/0) is shallow: no deeper state of its electron was found, and a hydrogen-like model with a calculated band mass of 0.35 free-electron masses binds it by roughly 0.048 eV. No negative state was found to be stable in the gap (though the crossing (+1/−1) lies only 0.11 eV inside the conduction band).", "Counting from the valence-band top, the study from r²SCAN's energies, in HSE06's gap of 3.1 eV, has (+1/0) shallow, about 0.048 eV from the conduction-band bottom by a hydrogen-like model.", "At a charge of −1 it can rearrange, but the best such structure that was found misses being stable by 0.27 eV where it comes nearest: it has 3 Si at 1.79 Å, where C had 4 Si at 1.89 Å (of which 1 Si is now 2.67 Å away).", "In DD-RSH-CAM some of the charge is in a band at a charge of 0, so that state is left out.", "The defect's own relaxation in DD-RSH-CAM gained 0.00 eV at +1 and 0.03 eV at −1.", "These further numbers aren't settled. A state at a charge of 0 isn't counted, since some of the charge is in a band. If it is counted, then by DD-RSH-CAM's own states, at +1, 0 and −1, (+1/0) lies 0.16 eV below the conduction-band bottom. The energy of so spread an electron depends on the cell. At its one k-point, the perfect crystal's lowest empty level lies 0.42 eV above the conduction-band bottom, and the electron gains up to 0.27 eV by exchange with itself.", "A shallow level's depth isn't the hybrid's own, since the model takes the mass and permittivity that the study in r²SCAN used."]}, "run_times": ["HSE06 single point, with a search for lower states, in our DFT code (96 atoms): 12 s on one H200.", "HSE06 relaxation, with a search for lower states, in our DFT code, 2 runs (96 atoms): 12 to 13 s each on one H200.", "HSE06 band edges of the host in our DFT code, 2 runs (8 atoms): 7 to 14 s each on 16 vCPUs (AMD EPYC, Intel Xeon).", "HSE06 relaxation of the host's own cell in our DFT code (8 atoms): 11 s on 8 vCPUs (AMD EPYC).", "HSE06 relaxation, with a search for lower states, in our DFT code, 2 runs (96 atoms): 15 to 23 s each on one H100.", "DD-RSH-CAM single point, with a search for lower states, in our DFT code (96 atoms): 22 s on one H100.", "DD-RSH-CAM relaxation, with a search for lower states, in our DFT code, 3 runs (96 atoms): 14 to 24 s each on one H100.", "DD-RSH-CAM band edges of the host in our DFT code, 2 runs (8 atoms): 10 to 22 s each on 16 vCPUs (AMD EPYC, Intel Xeon).", "DD-RSH-CAM relaxation of the host's own cell in our DFT code (8 atoms): 19 s on 8 vCPUs (AMD EPYC).", "DD-RSH-CAM relaxation, with a search for lower states, in our DFT code (96 atoms): 20 s on one H200.", "HSE06 single point of a reference in our DFT code, 2 runs (2 to 4 atoms): 8 to 26 s each on 8 vCPUs (AMD EPYC).", "r²SCAN single point, with a search for lower states, in our DFT code, 2 runs (96 atoms): 33 to 34 s each on 8 vCPUs (AMD EPYC).", "r²SCAN single point of a reference in our DFT code, 2 runs (2 to 4 atoms): 3 to 4 s each on 8 vCPUs (AMD EPYC)."]}